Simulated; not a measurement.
{"material": "amorphous SiO₂/largely crystalline HfO₂ with an oxide layer of 50% Nb and 50% Y", "family": "dipole layers between amorphous silica and largely crystalline hafnia", "design": {"dopant": "Nb", "codopant": "Y", "share": 50}, "added_cations_1e14_per_cm2": {"Nb": 3.63, "Y": 3.63}, "method": "Learned potentials made this structure. NEP89 quenched the two films, and PET-MAD relaxed them, and then, with every mass set to 25 u, melted the middle of the stack at 5000 K, held it at 3200 K for 4.5 ps, cooled it to 1400 K in 9 ps and then to 100 K, and relaxed it. r²SCAN at 500 eV (PAW, Γ point, dipole correction) then relaxed it for up to 12 steps, towards 0.12 eV/Å. Atoms tagged 0 stayed where the potentials put them, and those tagged 2 moved as one body. The undoped stacks' and crystalline oxides' values were calculated beforehand in the DFT code, with the same PAW files. A threshold shift is the vacuum step of a blank, which is the same stack with a layer of HfO₂, less this stack's.", "check_against_measurements": "This method missed its check: for six elements, differences between mean shifts were 0.32 V off, where 0.25 was allowed and predicting no change gives 0.44. That supports a large change's direction, and not its size. The other quantities are unchecked. No measured shift was compared for Nb. Measured with Y alone, in other stacks: −0.14 V for 0.1 nm of its oxide, and −0.22 V for 0.7 nm (Zheng et al., IEEE Transactions on Electron Devices, 2022).", "limits": "There is no silicon channel, gate metal or fixed charge, and the layer was put at the interface by hand. The potentials have no explicit long-range electrostatics. PET-MAD's energies favour large dipoles more than r²SCAN's do, so it probably exaggerates differences between layers. The slab's free faces can set its gap. The melt's height is fixed by an assumed volume for each oxide, which the added thickness mostly repeats.", "note": "This is one small glass. Its step scatters from glass to glass by 0.6 to 1.2 V, depending on the layer, so only the mean of many is a prediction. A state's shares are as the DFT code divides it among the atoms, and another division would give other shares.", "zero_of_the_shifts": "The blank only adds HfO₂ to HfO₂, which should shift nothing, yet its vacuum step lies 0.26 ± 0.05 V from that of the stack with no layer, for an unknown cause. So the zero of these shifts is unsure by about that much, and those from the blank were mostly more negative than the measured ones. This layer's mean shift is negative from the blank and positive from the stack with no layer, so the calculation doesn't show which way it moves a threshold.", "threshold_shift_of_all_cells_V": {"mean": -0.158, "standard_error": 0.061, "cells": 126, "mean_from_the_stack_with_no_layer": 0.104}, "r2SCAN": {"vacuum_step_hafnia_less_silica_eV": -1.123, "slab_gap_eV": 3.121, "highest_filled_state_shares": {"O": 0.94, "Si": 0.0, "Hf": 0.04, "Nb": 0.01, "Y": 0.01}, "lowest_empty_state_shares": {"O": 0.3, "Si": 0.01, "Hf": 0.02, "Nb": 0.67, "Y": 0.01}, "threshold_shift_V": 0.375, "largest_force_left_eV_per_angstrom": 0.108, "dopants": {"Nb": {"effective_coordination_number": 4.47, "oxygen_bond_angstrom": 1.919, "share_of_its_oxygens_on_Si": 0.44, "share_of_its_oxygens_on_Hf": 0.33}, "Y": {"effective_coordination_number": 5.29, "oxygen_bond_angstrom": 2.262, "share_of_its_oxygens_on_Si": 0.39, "share_of_its_oxygens_on_Hf": 0.44}}, "Si_O_Si_bridges": 41, "oxygens_on_one_Si": 14, "O_O_bonds": 0}, "structure_from_the_learned_potentials": {"cell_angstrom": [10.5, 10.5, 29.0], "elements": "O Si Si O Si Si O O O O O O O O Si Si O Si O O Si O Si O O O O O O O O O Si Si Si Si O Si O O O O O O O O O Si Si Si O O Si O Si Si Si O O Si O Si O O O O O O O O Si O O O O Hf O Hf Hf O O Hf O O Hf O O O O O O O O O Hf O O O O Hf Hf O Hf Hf Hf O O Hf O Hf O O Hf Hf Hf O Hf O Hf Hf O Hf O O O O O O O O O O O O Hf O O Hf O O Hf Hf O O Nb Y O O Y O Y O O O O O Nb O O Y O Nb O O O Nb O O", "tags": "001111010100100111101010100001111000001110011111100001000101111000001001212112212111211222221112121212211222212222211212111111122121111222211212111111111111111111111111", "positions_angstrom": [[3.792, 8.636, 7.461], [7.759, 6.128, 5.728], [9.794, 1.371, 9.34], [4.559, 9.53, 12.111], [10.486, 8.808, 8.833], [0.515, 8.772, 11.94], [2.529, 9.743, 5.532], [3.977, 5.05, 9.628], [0.84, 8.974, 7.335], [9.616, 7.401, 8.754], [9.82, 1.981, 7.864], [0.315, 0.647, 5.844], [10.403, 7.273, 12.441], [5.934, 2.507, 5.438], [5.158, 8.145, 8.202], [3.377, 9.308, 13.23], [7.682, 3.394, 16.627], [3.202, 1.192, 8.898], [4.037, 5.058, 14.618], [5.305, 6.587, 7.82], [0.756, 2.967, 11.567], [7.894, 6.068, 7.339], [3.398, 3.942, 10.659], [7.062, 10.428, 5.392], [6.338, 3.025, 9.404], [6.581, 5.103, 5.28], [7.075, 1.338, 7.59], [5.059, 8.904, 5.155], [7.426, 7.683, 5.319], [5.106, 8.477, 9.77], [2.049, 8.933, 12.416], [5.953, 0.441, 10.124], [7.768, 3.514, 9.982], [0.003, 4.905, 5.867], [1.467, 10.311, 6.617], [2.9, 5.617, 5.661], [6.392, 8.9, 7.46], [5.436, 4.038, 5.745], [4.323, 4.109, 11.993], [1.857, 4.142, 11.174], [8.526, 2.076, 10.08], [0.161, 3.307, 5.714], [8.515, 2.015, 5.541], [3.432, 8.101, 14.378], [10.126, 9.872, 12.684], [0.492, 1.959, 10.292], [3.206, 2.537, 9.843], [8.6, 2.062, 16.642], [6.064, 1.508, 8.855], [7.073, 1.446, 5.972], [10.377, 5.223, 7.466], [4.625, 1.343, 8.169], [3.629, 8.592, 5.825], [8.658, 4.733, 9.366], [6.535, 8.962, 5.821], [9.963, 1.967, 6.244], [4.356, 5.309, 8.085], [1.106, 2.143, 12.875], [9.2, 5.596, 5.146], [4.974, 4.922, 13.258], [3.332, 10.45, 9.943], [4.748, 9.874, 10.538], [9.709, 10.256, 9.088], [1.372, 5.433, 5.193], [4.016, 4.548, 5.074], [2.956, 5.472, 7.287], [5.168, 4.098, 7.361], [2.117, 0.875, 7.691], [8.906, 5.326, 13.98], [3.246, 7.139, 5.254], [9.157, 5.873, 8.319], [6.066, 9.321, 14.576], [4.274, 7.38, 23.926], [10.209, 3.97, 18.053], [0.777, 10.194, 23.881], [6.082, 0.035, 19.784], [4.343, 9.008, 20.21], [0.776, 3.574, 22.391], [4.277, 8.826, 22.404], [6.34, 6.711, 18.82], [6.029, 4.989, 21.909], [2.484, 4.822, 19.79], [6.182, 3.861, 13.871], [0.812, 9.057, 20.258], [4.276, 3.573, 22.393], [4.207, 2.275, 16.219], [2.567, 8.738, 18.414], [6.028, 10.239, 21.919], [0.776, 4.94, 23.866], [7.774, 10.193, 23.88], [7.778, 4.941, 23.866], [2.527, 4.988, 21.91], [7.799, 4.348, 20.102], [9.314, 1.426, 17.992], [2.544, 10.314, 19.777], [7.774, 2.136, 23.922], [1.004, 6.24, 19.534], [7.774, 7.38, 23.924], [8.626, 2.233, 13.42], [6.025, 6.236, 23.496], [7.874, 7.974, 18.29], [4.274, 2.134, 23.924], [0.776, 8.828, 22.406], [0.818, 2.174, 17.772], [6.422, 10.11, 16.297], [2.527, 2.459, 22.109], [9.526, 7.713, 22.114], [7.776, 8.827, 22.405], [9.525, 10.24, 21.924], [5.894, 5.042, 19.784], [6.025, 7.713, 22.113], [2.526, 10.24, 21.922], [9.525, 6.234, 23.496], [9.524, 0.992, 23.505], [2.526, 6.235, 23.496], [7.753, 1.043, 20.122], [9.722, 4.955, 19.693], [0.776, 2.136, 23.921], [9.436, 0.091, 19.769], [6.026, 0.988, 23.503], [7.762, 8.574, 16.394], [0.731, 7.883, 18.427], [9.282, 6.471, 18.252], [0.782, 1.052, 19.531], [0.766, 3.799, 20.365], [5.44, 4.017, 18.162], [4.257, 1.051, 20.069], [9.525, 2.461, 22.11], [4.28, 10.192, 23.878], [4.271, 9.849, 16.506], [4.277, 4.939, 23.866], [7.194, 5.963, 15.965], [3.972, 6.22, 19.594], [7.82, 8.976, 20.15], [4.428, 7.802, 18.454], [9.527, 4.988, 21.908], [6.024, 2.46, 22.11], [7.775, 3.575, 22.392], [2.527, 7.714, 22.114], [4.246, 3.718, 20.293], [4.298, 2.342, 18.488], [2.526, 0.99, 23.504], [9.652, 9.144, 18.284], [0.776, 7.38, 23.925], [2.69, 6.634, 15.295], [10.359, 1.023, 14.149], [1.282, 0.957, 16.028], [10.116, 4.104, 12.064], [5.71, 4.42, 16.105], [2.746, 0.988, 18.002], [9.255, 5.002, 16.298], [0.785, 5.424, 15.01], [5.793, 6.281, 13.057], [2.45, 3.521, 18.239], [5.882, 1.134, 18.023], [2.22, 6.133, 13.174], [3.218, 0.723, 15.939], [7.935, 0.863, 15.797], [6.063, 9.119, 18.194], [7.051, 7.472, 14.415], [0.687, 8.663, 10.299], [0.506, 5.614, 13.13], [7.396, 4.132, 11.424], [1.402, 7.366, 16.486], [3.972, 6.632, 16.718], [8.002, 3.866, 13.149], [9.968, 2.642, 15.892], [3.186, 0.183, 14.083]]}, "structure_after_r2SCAN": {"cell_angstrom": [10.5, 10.5, 29.0], "elements": "O Si Si O Si Si O O O O O O O O Si Si O Si O O Si O Si O O O O O O O O O Si Si Si Si O Si O O O O O O O O O Si Si Si O O Si O Si Si Si O O Si O Si O O O O O O O O Si O O O O Hf O Hf Hf O O Hf O O Hf O O O O O O O O O Hf O O O O Hf Hf O Hf Hf Hf O O Hf O Hf O O Hf Hf Hf O Hf O Hf Hf O Hf O O O O O O O O O O O O Hf O O Hf O O Hf Hf O O Nb Y O O Y O Y O O O O O Nb O O Y O Nb O O O Nb O O", "tags": "001111010100100111101010100001111000001110011111100001000101111000001001212112212111211222221112121212211222212222211212111111122121111222211212111111111111111111111111", "positions_angstrom": [[3.792, 8.636, 7.461], [7.759, 6.128, 5.728], [9.834, 1.285, 9.298], [4.768, 9.506, 12.092], [10.518, 8.754, 8.798], [0.84, 8.423, 11.792], [2.529, 9.743, 5.532], [3.998, 5.033, 9.632], [0.84, 8.974, 7.335], [9.594, 7.391, 8.752], [9.82, 1.981, 7.864], [0.315, 0.647, 5.844], [10.758, 6.898, 12.208], [5.934, 2.507, 5.438], [5.158, 8.145, 8.202], [3.573, 9.006, 13.089], [8.169, 3.048, 16.344], [3.212, 1.149, 8.898], [4.375, 4.624, 14.437], [5.305, 6.587, 7.82], [0.95, 2.704, 11.454], [7.894, 6.068, 7.339], [3.558, 3.858, 10.651], [7.062, 10.428, 5.392], [6.396, 3.008, 9.404], [6.581, 5.103, 5.28], [7.075, 1.338, 7.59], [5.059, 8.904, 5.155], [7.426, 7.683, 5.319], [5.142, 8.449, 9.765], [2.416, 8.467, 12.121], [6.013, 0.425, 10.084], [7.849, 3.454, 9.966], [0.003, 4.905, 5.867], [1.467, 10.311, 6.617], [2.9, 5.617, 5.661], [6.392, 8.9, 7.46], [5.436, 4.038, 5.745], [4.625, 3.847, 11.86], [2.016, 4.036, 11.267], [8.608, 2.012, 10.061], [0.161, 3.307, 5.714], [8.515, 2.015, 5.541], [3.804, 7.8, 14.196], [10.534, 9.476, 12.669], [0.64, 1.779, 10.151], [3.209, 2.511, 9.813], [9.092, 1.71, 16.411], [6.072, 1.507, 8.845], [7.073, 1.446, 5.972], [10.377, 5.223, 7.466], [4.625, 1.343, 8.169], [3.629, 8.592, 5.825], [8.672, 4.709, 9.34], [6.535, 8.962, 5.821], [9.963, 1.967, 6.244], [4.356, 5.309, 8.085], [1.444, 1.879, 12.692], [9.2, 5.596, 5.146], [5.392, 4.544, 13.133], [3.398, 10.43, 9.958], [4.832, 9.857, 10.524], [9.726, 10.178, 9.082], [1.372, 5.433, 5.193], [4.016, 4.548, 5.074], [2.956, 5.472, 7.287], [5.168, 4.098, 7.361], [2.117, 0.875, 7.691], [9.327, 5.003, 13.821], [3.246, 7.139, 5.254], [9.157, 5.873, 8.319], [6.713, 8.901, 14.225], [4.84, 6.805, 23.629], [10.767, 3.552, 17.785], [1.343, 9.619, 23.584], [6.633, -0.52, 19.484], [4.912, 8.464, 19.929], [1.342, 2.999, 22.094], [4.843, 8.251, 22.107], [6.893, 6.212, 18.574], [6.594, 4.414, 21.613], [3.04, 4.305, 19.521], [6.551, 3.477, 13.774], [1.378, 8.512, 19.975], [4.842, 2.998, 22.096], [4.688, 1.904, 15.95], [3.134, 8.233, 18.117], [6.594, 9.664, 21.623], [1.342, 4.364, 23.569], [8.34, 9.618, 23.584], [8.344, 4.366, 23.569], [3.092, 4.413, 21.613], [8.365, 3.834, 19.81], [9.812, 1.047, 17.759], [3.111, 9.782, 19.493], [8.34, 1.561, 23.625], [1.574, 5.728, 19.296], [8.34, 6.805, 23.628], [9.046, 1.85, 13.207], [6.591, 5.661, 23.199], [8.398, 7.468, 17.904], [4.84, 1.559, 23.627], [1.342, 8.252, 22.11], [1.329, 1.754, 17.637], [6.981, 9.694, 15.946], [3.093, 1.884, 21.812], [10.092, 7.138, 21.818], [8.342, 8.252, 22.108], [10.091, 9.664, 21.628], [6.466, 4.53, 19.516], [6.591, 7.138, 21.816], [3.091, 9.665, 21.625], [10.091, 5.659, 23.199], [10.09, 0.417, 23.208], [3.092, 5.66, 23.199], [8.286, 0.497, 19.865], [10.282, 4.475, 19.437], [1.342, 1.561, 23.624], [9.967, -0.433, 19.483], [6.591, 0.413, 23.206], [8.389, 8.235, 16.069], [1.261, 7.374, 18.192], [9.856, 6.014, 18.025], [1.333, 0.505, 19.284], [1.314, 3.239, 20.053], [6.031, 3.506, 17.906], [4.826, 0.512, 19.803], [10.091, 1.886, 21.814], [4.846, 9.617, 23.581], [4.84, 9.545, 16.033], [4.843, 4.364, 23.57], [7.777, 5.7, 15.886], [4.532, 5.675, 19.304], [8.355, 8.436, 19.809], [4.985, 7.264, 18.194], [10.093, 4.413, 21.612], [6.59, 1.885, 21.813], [8.341, 3.0, 22.095], [3.092, 7.139, 21.817], [4.812, 3.178, 20.006], [4.889, 1.839, 18.23], [3.092, 0.415, 23.207], [10.198, 8.65, 17.988], [1.342, 6.805, 23.628], [3.18, 6.217, 15.012], [10.863, 0.65, 14.054], [1.707, 0.629, 15.95], [10.278, 3.781, 11.882], [6.196, 4.229, 15.943], [3.337, 0.475, 17.758], [9.812, 4.605, 16.066], [1.271, 4.972, 14.704], [6.2, 5.918, 13.039], [3.024, 3.034, 17.969], [6.45, 0.643, 17.758], [2.659, 5.906, 12.95], [3.667, 0.383, 15.738], [8.479, 0.498, 15.545], [6.565, 8.606, 17.819], [7.72, 7.07, 14.15], [0.861, 8.539, 10.156], [0.968, 5.257, 12.87], [7.585, 3.966, 11.456], [1.897, 6.819, 16.272], [4.548, 6.216, 16.42], [8.42, 3.49, 13.055], [10.423, 2.316, 15.627], [3.099, -0.194, 13.933]]}, "run_times": ["melt and quench of 2 cells with the learned potential PET-MAD, 64 runs (168 atoms): 2,430 to 6,181 s each on 4 vCPUs (AMD EPYC, Intel Xeon).", "r²SCAN relaxation, 128 runs (168 atoms): 105 to 1,023 s each on 16 vCPUs (AMD EPYC, Intel Xeon).", "HSE06 single point, 4 runs (168 atoms): 433 to 1,474 s each on 16 vCPUs (AMD EPYC, Intel Xeon)."]}